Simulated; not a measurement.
{"formula": "MgSnO3", "space_group": "R3c", "property": "point defect", "of": {"defect": "Sn on Mg's site"}, "method": {"name": "HSE06 supercell at one k-point, with the atoms held where r²SCAN left them after a search in PBEsol, and corrected for its size", "program": "VASP 6.6.1, with our DFT code for the band gap and the permittivities, and pydefect 0.10.1 for the correction", "known_error": "This sort of defect wasn't checked systematically, but donors' levels deeper than 0.1 eV were 0.3 eV from measured ones on average, and anion vacancies' 0.5 eV."}, "notes": ["Charges from +2 to 0 were calculated, in a supercell of 80 atoms whose images lie 10.5 Å apart. There, at one mean-value k-point, away from Γ, VASP relaxed eight defect structures with PBEsol, and then, with r²SCAN, the best at each charge that the defect held. A relaxation stops, often at its first step in the second functional, once it is predicted to gain under 4 meV more in the first or 8 meV in the second, and that gain is counted. One that runs out of steps may have up to 50 meV left. The size correction (after Kumagai and Oba) uses a static permittivity of 9.7 to 12.4 by axis.", "Only the nearest neighbours are listed, so longer bonds may be left out.", "The remaining notes are on the crystal's structure and ground state.", "The gap in r²SCAN is typically 20 to 30% too narrow, by our tests."], "caution": "Some of these results are doubtful; see the notes after them.", "values": {"host_band_gap_eV": 4.14, "stable_charges": null, "transition_levels": [{"charges": "+2/+1", "above_valence_band_eV": null, "below_conduction_band_eV": null}, {"charges": "+1/0", "above_valence_band_eV": null, "below_conduction_band_eV": null}]}, "structure": {"cell": {"a": 5.238, "c": 14.04}, "sites": [["Mg", "6a", 0, 0, 0], ["Sn", "6a", 0, 0, 0.2091], ["O", "18b", 0.0355, 0.3635, 0.2741]], "relaxed_in": "r²SCAN", "starting_structure": "a calculated one from the Alexandria database"}, "ground_state": {"method": "r²SCAN", "program": "our DFT code", "energy_above_hull_meV_per_atom": 6, "magnetic_order": "none"}, "notes_on_the_results": {"notes": ["VASP then ran HSE06 on two of the defect's structures and on the perfect cell, with the atoms held. Those are the states that were stable in r²SCAN or might become so, and the hybrid hasn't tested any other charge. The valence-band top is the perfect cell's highest level, moved by r²SCAN's step from its k-point to the true top, and the gap of 4.1 eV is HSE06's by our DFT code. These values leave out spin–orbit coupling, which hardly changes the ground state's gap.", "As the Fermi level rises through the gap, the defect's charge seems to go from +2 to +1, then 0. (+2/+1) isn't settled: at a charge of +1, the study in r²SCAN, with self-interaction taken out, traps its electron, and the hybrid binds it less than that study does, and by under 0.6 eV if at all, on a structure from that study. (+1/0) isn't settled: at a charge of +1, the study in r²SCAN, with self-interaction taken out, traps its electron, and the hybrid binds it less than that study does, and by under 0.6 eV if at all, on a structure from that study. It isn't known whether the defect can turn negative.", "Counting from the valence-band top, the study from r²SCAN's energies, in the same gap, has (+2/+1) at 3.74 eV; (+1/0) not settled. That study's energy at a charge of +1 isn't plain r²SCAN's, whose self-interaction tends to spread a carrier. The trapped electron's energy is taken from its orbital, as calculated in the same structure without that carrier. Not all of that study's levels are settled.", "At a charge of +2, it has 6 O at 2.03 to 2.14 Å, where Mg had 6 O at 2.04 to 2.18 Å.", "With self-interaction taken out, the study in r²SCAN traps an electron 0.40 eV from the conduction-band bottom, at a charge of +1. Methods can differ by half an eV or more on such a carrier, even on one structure.", "These further numbers aren't settled. A state at a charge of +1 isn't counted, since a carrier is bound less than in r²SCAN with its self-interaction taken out. If it is counted, then by HSE06's own states, at +2 and +1, (+2/+1) lies 0.17 eV inside the conduction band.", "HSE06 often makes so wide a gap too narrow, by a few tenths of an eV or, in the widest, by over 2 eV, so levels may lie further from one edge or both than is given, and one just inside the true gap may be missed."]}, "run_times": {"this_property": ["Our DFT code, r²SCAN single point (10 atoms, 108 k-points): 7 s on 4 vCPUs (AMD EPYC).", "Our DFT code, HSE06 single point with band energies (10 atoms, 4×4×4 k-mesh, bands at 2 k-points): 19 s on 16 vCPUs (AMD EPYC).", "Our DFT code, r²SCAN single point with band energies (10 atoms, 196 k-points, bands at 4 k-points): 9 s on 4 vCPUs (AMD EPYC).", "Our DFT code, r²SCAN DFPT Γ-point phonons, permittivity and Born charges with their ground state (10 atoms, 108 k-points, further k-points of its own for the field's response): 22 s on 16 vCPUs (AMD EPYC).", "pydefect, finite-size charge corrections, 14 runs: 2 to 4 s each on 4 vCPUs, summing to 34 s.", "Its runs, timed or not, include those on the perfect crystal, and the semilocal search for the defect's structures."]}}